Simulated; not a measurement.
{"formula": "PtF4", "space_group": "Fdd2", "property": "refractive index and optical absorption", "method": {"name": "r²SCAN by independent particles, moved to HSE06's gap, without excitons, local fields, phonons or spin–orbit coupling", "program": "dft", "known_error": "In our tests on 54 crystals with direct gaps over 1.2 eV, it missed the refractive index measured below the gap by 3% on average, while Abbe numbers were about a quarter too high, and absorption near the edge was often only half the measured."}, "notes": ["If p, d or f levels of Pt form a band edge, spin–orbit coupling mixes them, which can brighten a weak or forbidden transition, though not one that parity forbids, and can shrink the spread between polarisations.", "If this gap lies between the filled and the empty d levels of Pt, excitations within that shell can absorb light far below it.", "The onsets share the error of HSE06's gap. We have no test on such crystals, and in our tests on nine compounds of Pd, Pt or Ir without moments, none an oxide, fluoride or chloride, HSE06 missed the measured gap by 0.3 eV on average, either way.", "Coordinates of k are in the reciprocal axes of the conventional cell.", "The remaining notes are on the crystal's structure and ground state.", "In our tests on compounds of Rh, Ir, Pd, Pt or Au with oxygen or a halogen, the gap in r²SCAN was typically 30 to 50% narrower than HSE06's, which may itself be too wide.", "With spin–orbit coupling a gap in r²SCAN is usually too narrow, so it needn't be nearer the real one than the gap without."], "caution": "Some of these results are doubtful; see the notes after them.", "values": {"refractive_index_at_long_wavelengths": 1.9, "electronic_permittivity": 3.59, "refractive_index_at_589_nm": 1.97, "refractive_index_at_589_nm_by_polarisation": {"along a": 2.01, "along b": 2.0, "along c": 1.89}, "birefringence_at_long_wavelengths": 0.092, "birefringence_at_589_nm": 0.121, "abbe_number": 15, "onset_of_direct_absorption_at_1_per_μm_eV": 3.45, "onset_above_band_gap_eV": 0.02, "onset_of_direct_absorption_at_10_per_μm_eV": 3.59, "direct_absorption_at_589_nm_per_μm": 0, "efficiency_of_an_ideal_solar_cell_0.5_μm_thick_by_direct_absorption_percent": 1.4}, "structure": {"cell": {"a": 9.288, "b": 9.568, "c": 5.732}, "sites": [["Pt", "8a", 0, 0, 0], ["F", "16b", 0.1181, 0.0857, 0.7766], ["F", "16b", 0.12, 0.0878, 0.2602]], "relaxed_in": "r²SCAN", "starting_structure": "a measured one from the Crystallography Open Database"}, "ground_state": {"method": "r²SCAN", "program": "dft", "energy_above_hull_meV_per_atom": 0, "magnetic_order": "none"}, "notes_on_the_results": {"notes": ["Every transition is moved up by 1.60 eV, which makes the least direct gap 3.45 eV, as in HSE06. That is also its band gap, to within 0.02 eV.", "The transition across r²SCAN's least direct gap, at a point near k = (0, 0.33, 0), is weak: its Kane energy 2|p|²/m is 0.02 eV, as a mean over polarisations (0.05 along a, 0.00 along b and 0.00 along c). No transition at that point up to 3.0 eV higher has a mean Kane energy of 1 eV.", "Some polarisation reaches 1 per μm at 3.45 eV, and at 3.62 eV all of them do, a spread of 0.16 eV. By axis, it is first reached at 3.45 eV along a, 3.45 eV along b and 3.62 eV along c.", "Up to 10 eV, the mean ε₂, smoothed, has peaks of 3.1 at 3.9 eV, 1.6 at 5.2 eV and 7.5 at 7.9 eV.", "Spin–orbit coupling, which is left out, narrows the least direct gap by 0.11 eV, and may move the onsets by as much."]}, "run_times": {"this_property": ["HSE06 single point with band energies (10 atoms, 105 k-points, bands at 3 k-points): 34 s on 16 vCPUs (AMD EPYC).", "r²SCAN single point with independent-particle optics, 2 runs (10 atoms, 5×5×5 k-mesh): 9 s (1 k-point for the optics, 25 empty bands) and 1.9 min (39 empty bands) on 4 vCPUs (AMD EPYC).", "Together these used 17 vCPU-minutes."]}}